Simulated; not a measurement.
{"formula": "NbV2As3", "space_group": "Pmc2_1", "property": "magnetic ground state among collinear orders", "method": {"name": "r²SCAN", "program": "dft", "known_error": "On metals of V to Ni other than oxides and halides in our tests, it told rightly whether a magnet has a net moment or is an antiferromagnet in 82 of 96, made strong magnets' net moments 14% too large on average, and gave moments to 13 of 22 that have no magnetic order. Its competing phases and elements may have used any of our builds. Put on one zero, their energies agreed within 0.13 meV per atom in nine of ten, but about one magnetic run in fifty ended in another state."}, "notes": ["The moments are spins alone, and a site's is that within a sphere whose radius is about 0.4 of its atom's shortest bond.", "A label such as V1 counts that element's sites, in the structure's order.", "Plain r²SCAN's moments in the antiferromagnetic metals that we tested were about right where the measured ones are large, but 1 to 2 μB too high where those are about 2 μB or less. Plain r²SCAN also gives moments, small or large, to many metals that have no magnetic order."], "caution": "Some of these results are doubtful; see the notes after them.", "structure": {"cell": {"a": 3.43, "b": 9.662, "c": 5.946}, "sites": [["Nb", "2a", 0, 0.111, 0], ["V", "2a", 0, 0.2202, 0.487], ["V", "2b", 0.5, 0.4687, 0.5013], ["As", "2a", 0, 0.3816, 0.7985], ["As", "2b", 0.5, 0.0691, 0.6652], ["As", "2b", 0.5, 0.2871, 0.1936]], "relaxed_in": "r²SCAN", "starting_structure": "a calculated one from the Alexandria database"}, "values": {"magnetic_order": "antiferromagnetic", "kind_of_order_is_decided_in_this_method": true, "net_moment_μB_per_formula_unit": 0.0, "site_moments_μB": {"Nb": [0.06, -0.06], "V1": [1.36, -1.36], "V2": [1.49, -1.49], "As1": [0.04, -0.04], "As2": [0.04, -0.04], "As3": [0.04, -0.04]}, "list_of_orders": [{"order": "the ground state's order (spins opposed in all of the V1–V2 pairs at 2.95 Å, all of the V2–V2 pairs at 3.03 Å and all of the V1–V1 pairs at 5.19 Å)", "energy_meV_per_magnetic_atom": -192}, {"order": "spins opposed in all of the V1–V2 pairs at 2.95 Å, all of the V2–V2 pairs at 3.03 Å and none of the V1–V1 pairs at 5.19 Å", "energy_meV_per_magnetic_atom": -182}, {"order": "spins opposed in half of the V1–V2 pairs at 2.95 Å, all of the V2–V2 pairs at 3.03 Å and none of the V1–V1 pairs at 5.19 Å", "energy_meV_per_magnetic_atom": -159}, {"order": "parallel spins (1.0 μB on V)", "energy_meV_per_magnetic_atom": 0}]}, "ground_state": {"method": "r²SCAN", "program": "dft", "energy_above_hull_meV_per_atom": 57}, "notes_on_the_results": {"notes": ["By their coarse meshes of k-points, the list's energies can be several meV off.", "Spins are opposed in all of the V1–V2 pairs at 2.95 Å and in all of the V2–V2 pairs at 3.03 Å. The spins form alternating (101) layers, 1.5 Å apart. Only some starts reach its moments, and DFT often gives such a metal moments that the real one lacks, so this one's may not be real.", "This is the lowest state found from 22 collinear starts. The list's distances and energies, per V, are from rougher runs with fewer k-points, on one structure close to the final one. With the two compared states relaxed and with the full k-points, this state lies 120 meV per V below the state without moments. The list leaves out further states, from −157 up.", "The ground state's bands, in r²SCAN, touch or overlap only slightly, and that functional can close a real gap."]}}